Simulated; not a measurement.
{"formula": "MnWO4", "space_group": "P2/c", "property": "the optical frequencies, with the atoms that move in each", "method": {"name": "lattice dynamics at Γ, starting from the crystal as relaxed in vdW-DF-cx", "program": "VASP 6.6.1", "run_in": "vdW-DF-cx", "as_run": ["VASP calculated the vibrations at Γ from displacements in vdW-DF-cx, for the relaxed crystal, in its magnetic order."], "in_general": "The harmonic frequencies at the zone centre of the primitive cell are calculated in the ground state's own method and magnetic order, for a metal or an insulator. They leave out the longitudinal shift, anharmonicity and the rest of the zone, so they can't show that a crystal is stable. Against 15 or more crystals' measurements, r²SCAN's and HSE06's highest frequency was typically 2 or 3% off, more if soft. Our DFT code gives the force constants, or VASP the forces on displaced atoms, from which our own scripts take them. The scripts impose the crystal's symmetry and the acoustic sum rule, and find the modes."}, "notes": ["VASP calculated the vibrations at Γ from displacements in vdW-DF-cx, for the relaxed crystal, in its magnetic order."], "values": {"lowest_optical_vibration_at_Γ_in_cm⁻¹": 97, "highest_vibration_at_Γ_without_the_longitudinal_shift_in_cm⁻¹": 788}, "structure": {"cell": {"a": 4.726, "b": 5.715, "c": 4.98, "beta": 91.08}, "sites": [["Mn", "2e", 0, 0.1762, 0.25], ["W", "2f", 0.5, 0.6778, 0.25], ["O", "4g", 0.2425, 0.1234, 0.5994], ["O", "4g", 0.283, 0.394, 0.0624]], "relaxed_in": "vdW-DF-cx", "starting_structure": "a measured one from the Crystallography Open Database"}, "notes_on_the_results": {"notes": ["Optical vibrations at Γ in cm⁻¹, each with the element that has the largest share of its kinetic energy: 97 (83% W), 128 (60% W), 159 (47% O), 160 (53% Mn), 176 (72% O), 181 (80% Mn), 182 (61% Mn), 197 (65% Mn), 217 (65% Mn), 235 (86% O), 266 (66% O), 266 (97% O), 280 (45% O), 290 (60% O), 302 (70% O), 304 (96% O), 327 (90% O), 331 (99% O), 364 (91% O), 386 (97% O), 414 (99% O), 443 (97% O), 460 (96% O), 488 (99% O), 524 (99% O), 525 (89% O), 628 (97% O), 631 (95% O), 658 (98% O), 715 (90% O), 738 (92% O), 786 (99% O), 788 (96% O). In a polar crystal these are the transverse frequencies.", "Each element's frequency in cm⁻¹, if one of its atoms moved in every primitive cell, all in step, with the other atoms held, as a root mean square over sites and directions: Mn 203, W 239 and O 483. The root mean square of all the frequencies at Γ, with the three acoustic ones as zero, is 415 cm⁻¹."]}, "run_times": {"this_calculation": ["VASP, vdW-DF-cx forces in one displaced cell for Γ phonons, 18 runs (24 atoms, 90 k-points, spin-polarised): 17 to 42 min each on 16 vCPUs, summing to 7.9 h."]}}